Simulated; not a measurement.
{"formula": "Sc4GeS2", "space_group": "Cmcm", "property": "plasma frequency and Fermi velocity", "method": {"name": "r²SCAN", "program": "The DFT code and BoltzTraP2 26.3.1", "known_error": "In our tests on 28 metals, its plasma frequencies missed the measured ones by 13% in the median and were mostly too high, most of all in the magnets Fe and FeSn, at 1.7 and 2.6 times the measured."}, "notes": ["BoltzTraP2 interpolated the bands from 949 irreducible k-points. The sums over the Fermi surface are at 300 K, without spin–orbit coupling. The plasma frequency is Drude's, unscreened. All electrons are taken to have one mean free path λ, which isn't calculated. Correlations that make electrons heavier are left out."], "values": {"plasma_frequency_eV": 2.41, "rms_fermi_velocity_1e5_m_per_s": 2.57, "resistivity_times_mean_free_path_1e-16_ohm_m2": 23.5, "lowest_plasma_frequency_eV": 1.97, "highest_plasma_frequency_eV": 2.7, "resistivity_times_mean_free_path_along_best_axis_1e-16_ohm_m2": 19.1, "resistivity_times_mean_free_path_along_worst_axis_1e-16_ohm_m2": 30.0}, "structure": {"cell": {"a": 3.733, "b": 11.962, "c": 12.177}, "sites": [["Sc", "4a", 0, 0, 0], ["Sc", "4c", 0, 0.4458, 0.25], ["Sc", "8f", 0, 0.2715, 0.6231], ["Ge", "4c", 0, 0.1085, 0.25], ["S", "8f", 0, 0.3647, 0.0605]], "relaxed_in": "r²SCAN", "starting_structure": "a calculated one from the Alexandria database"}, "ground_state": {"method": "r²SCAN", "program": "dft", "energy_above_hull_meV_per_atom": 27, "magnetic_order": "none"}, "notes_on_the_results": {"notes": ["The plasma frequency is 2.70 eV along a, 2.48 along b and 1.97 along c, with a root mean square of 2.41. On their own k-mesh, these sums have 0.65 states per eV and atom at the Fermi level.", "The resistivity times λ is 19.1 × 10⁻¹⁶ Ω m² along a, 23.8 along b and 30.0 along c, with a harmonic mean of 23.5."]}, "run_times": {"this_property": ["r²SCAN single point with band energies, 7 runs (14 atoms, 192 k-points): from 10 s (bands at 68 k-points) to 80 s (bands at 949 k-points) on 16 vCPUs (AMD EPYC), summing to 3.5 min.", "BoltzTraP2, band interpolation and Boltzmann transport, 4 runs (14 atoms, 8 bands): from 4 s (68 irreducible k-points) to 7 s (949 irreducible k-points) on 4 vCPUs (AMD EPYC), summing to 19 s.", "Together these used 58 vCPU-minutes."]}}